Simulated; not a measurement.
{"formula": "Sc9Hf2Zr", "space_group": "P4/mmm", "property": "plasma frequency and Fermi velocity", "method": {"name": "r²SCAN", "program": "The DFT code and BoltzTraP2 26.3.1", "known_error": "In our tests on 28 metals, its plasma frequencies missed the measured ones by 13% in the median and were mostly too high, most of all in the magnets Fe and FeSn, at 1.7 and 2.6 times the measured."}, "notes": ["BoltzTraP2 interpolated the bands from 480 irreducible k-points. The sums over the Fermi surface are at 300 K, without spin–orbit coupling. The plasma frequency is Drude's, unscreened. All electrons are taken to have one mean free path λ, which isn't calculated. Correlations that make electrons heavier are left out.", "These are the figures of the magnetic order that is given, and can change much with that order.", "The remaining notes are on the crystal's structure and ground state.", "r²SCAN can give a metal moments that are too large, or that the real one lacks, and can choose the wrong order."], "caution": "The crystal's structure or ground state is in some doubt; see the notes after the results.", "structure": {"cell": {"a": 4.683, "c": 13.19}, "sites": [["Sc", "1a", 0, 0, 0], ["Sc", "2e", 0, 0.5, 0.5], ["Sc", "2g", 0, 0, 0.3334], ["Sc", "4i", 0, 0.5, 0.1682], ["Hf", "2h", 0.5, 0.5, 0.3336], ["Zr", "1c", 0.5, 0.5, 0]], "relaxed_in": "r²SCAN", "starting_structure": "a calculated one from the Alexandria database"}, "values": {"plasma_frequency_eV": 2.21, "rms_fermi_velocity_1e5_m_per_s": 2.2, "resistivity_times_mean_free_path_1e-16_ohm_m2": 24.6, "lowest_plasma_frequency_eV": 1.14, "highest_plasma_frequency_eV": 2.58, "resistivity_times_mean_free_path_along_best_axis_1e-16_ohm_m2": 18.5, "resistivity_times_mean_free_path_along_worst_axis_1e-16_ohm_m2": 73.3, "spin_polarisation_of_current_percent": -1}, "ground_state": {"method": "r²SCAN", "program": "dft", "energy_above_hull_meV_per_atom": 113, "magnetic_order": "ferrimagnetic", "kind_of_order_is_decided_in_this_method": false}, "notes_on_the_results": {"notes": ["The plasma frequency is 2.58 eV in the ab plane and 1.14 along c, with a root mean square of 2.21.", "The resistivity times λ is 18.5 × 10⁻¹⁶ Ω m² in the ab plane and 73.3 along c, with a harmonic mean of 24.6.", "The mean plasma frequency is 1.55 eV for the majority spin and 1.57 eV for the minority spin, which add in squares. In these sums the two spins have 0.44 and 0.48 states per eV and atom, with root-mean-square velocities of 2.24 and 2.17 × 10⁵ m/s. With one relaxation time, the current's spin polarisation is 1%, in favour of the minority spin.", "The remaining notes are on the crystal's structure and ground state.", "In its magnetic order, a distortion shifts atoms by up to 0.02 Å, which is averaged out in the structure that is given."]}, "run_times": {"this_property": ["r²SCAN single point with band energies, 7 runs (12 atoms, 324 k-points, spin-polarised): from 42 s (bands at 40 k-points) to 2.2 min (bands at 320 k-points) on 16 vCPUs (AMD EPYC), summing to 10 min.", "BoltzTraP2, band interpolation and Boltzmann transport, 4 runs (12 atoms, 25 bands): from 5 s (40 irreducible k-points) to 8 s (480 irreducible k-points) on 4 vCPUs (AMD EPYC), summing to 25 s.", "Together these used 2.8 vCPU-hours."]}}